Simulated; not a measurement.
{"formula": "FeSb3(PO4)6", "space_group": "R3", "property": "electric field gradients and quadrupole couplings", "method": {"name": "r²SCAN+U (U = 2.5 eV on Fe)", "program": "dft", "known_error": "In our tests on 74 crystals, none a known magnet or with a U, 83 quadrupole couplings lay typically 10% from the measured ones, but small ones can be far off, and in four salts with nearly degenerate d orbitals Fe's Mössbauer splittings were mostly 1.6 to 3 times too large."}, "notes": ["The gradients are for atoms at rest. Vzz is the tensor's principal value of largest size. A coupling is the size of eQVzz/h, for the isotope's tabulated quadrupole moment Q (Stone, IAEA, INDC(NDS)-0833, 2021). A site's number counts its element's sites in the structure's order.", "Spin–orbit coupling is left out, which can move the gradients at and beside Sb. In our tests it moved some heavy elements' by next to nothing, and Bi's in Bi₂Se₃ by over half.", "The gradients are those of the magnetic state, whose order, uneven filling of the orbitals or slight distortion can give a site a gradient or an asymmetry that the structure's symmetry forbids. Where it makes a site's atoms differ, the largest is given. An NQR line leaves out the hyperfine field of that order, which would split it.", "The remaining notes are on the crystal's structure and ground state.", "In our tests on oxides, the gap in r²SCAN with a U missed measured ones by 0.5 eV on average, and was about as often too wide as too narrow.", "r²SCAN+U can choose the wrong magnetic order, or give one to a crystal that really has none."], "caution": "The crystal's structure or ground state is in some doubt; see the notes after the results.", "values": {"sites": {"Fe": {"Vzz_1e21_V_per_m2": -0.49, "asymmetry": 0.0}, "Sb1": {"Vzz_1e21_V_per_m2": 0.169, "asymmetry": 0.0, "Vzz_axis": "along c", "isotope": "121Sb", "quadrupole_coupling_size_MHz": 2.22, "highest_NQR_line_MHz": 0.665}, "Sb2": {"Vzz_1e21_V_per_m2": 0.026, "asymmetry": 0.0, "Vzz_axis": "along c", "isotope": "121Sb", "quadrupole_coupling_size_MHz": 0.344, "highest_NQR_line_MHz": 0.103}, "Sb3": {"Vzz_1e21_V_per_m2": -2.35, "asymmetry": 0.0, "Vzz_axis": "along c", "isotope": "121Sb", "quadrupole_coupling_size_MHz": 30.8, "highest_NQR_line_MHz": 9.25}, "P1": {"Vzz_1e21_V_per_m2": -3.88, "asymmetry": 0.17}, "P2": {"Vzz_1e21_V_per_m2": -3.1, "asymmetry": 0.37}, "O1": {"Vzz_1e21_V_per_m2": 9.89, "asymmetry": 0.1, "isotope": "17O", "quadrupole_coupling_size_MHz": 6.12, "highest_NQR_line_MHz": 1.83}, "O2": {"Vzz_1e21_V_per_m2": 9.34, "asymmetry": 0.34, "isotope": "17O", "quadrupole_coupling_size_MHz": 5.78, "highest_NQR_line_MHz": 1.7}, "O3": {"Vzz_1e21_V_per_m2": 12.9, "asymmetry": 0.33, "isotope": "17O", "quadrupole_coupling_size_MHz": 7.97, "highest_NQR_line_MHz": 2.34}, "O4": {"Vzz_1e21_V_per_m2": 13.6, "asymmetry": 0.33, "isotope": "17O", "quadrupole_coupling_size_MHz": 8.42, "highest_NQR_line_MHz": 2.48}, "O5": {"Vzz_1e21_V_per_m2": 14.5, "asymmetry": 0.13, "isotope": "17O", "quadrupole_coupling_size_MHz": 8.95, "highest_NQR_line_MHz": 2.68}, "O6": {"Vzz_1e21_V_per_m2": 13.0, "asymmetry": 0.5, "isotope": "17O", "quadrupole_coupling_size_MHz": 8.06, "highest_NQR_line_MHz": 2.31}, "O7": {"Vzz_1e21_V_per_m2": 12.9, "asymmetry": 0.42, "isotope": "17O", "quadrupole_coupling_size_MHz": 7.97, "highest_NQR_line_MHz": 2.32}, "O8": {"Vzz_1e21_V_per_m2": 14.0, "asymmetry": 0.25, "isotope": "17O", "quadrupole_coupling_size_MHz": 8.68, "highest_NQR_line_MHz": 2.57}}}, "structure": {"cell": {"a": 8.29, "c": 22.41}, "sites": [["Fe", "3a", 0, 0, -0.0006], ["Sb", "3a", 0, 0, 0.2087], ["Sb", "3a", 0, 0, 0.5079], ["Sb", "3a", 0, 0, 0.715], ["P", "9b", 0.0418, 0.6669, 0.2743], ["P", "9b", 0.0488, 0.3788, 0.7743], ["O", "9b", 0.0084, 0.2006, 0.0504], ["O", "9b", 0.0371, 0.8288, 0.9477], ["O", "9b", 0.0805, 0.8597, 0.5582], ["O", "9b", 0.0925, 0.8692, 0.2583], ["O", "9b", 0.1489, 0.6881, 0.3329], ["O", "9b", 0.1669, 0.4689, 0.4365], ["O", "9b", 0.193, 0.4421, 0.826], ["O", "9b", 0.1929, 0.4462, 0.1246]], "relaxed_in": "r²SCAN+U (U = 2.5 eV on Fe)", "starting_structure": "a calculated one from the Alexandria database"}, "ground_state": {"method": "r²SCAN+U", "program": "dft", "energy_above_hull_meV_per_atom": 0, "magnetic_order": "ferromagnetic", "kind_of_order_is_decided_in_this_method": false}, "notes_on_the_results": {"notes": ["By Löwdin's projections, Sb1's p orbital along the axis of Vzz holds 0.55 electrons, and the two across it 0.55 each on average; Sb2's p orbital along the axis of Vzz holds 0.55 electrons, and the two across it 0.55 each on average; Sb3's p orbital along the axis of Vzz holds 0.55 electrons, and the two across it 0.54 each on average. These counts move charge from anions to cations, so they compare only between sites with like neighbours, and to about 0.03 electron. In our tests an imbalance of under 0.2 electron followed the gradient poorly.", "The remaining notes are on the crystal's structure and ground state.", "The magnetic order is undecided, since the lowest states are too close to rank with confidence. The spins lie 8.3 Å or more apart and hardly couple, so they would be paramagnetic at all but the lowest temperatures."]}, "run_times": {"this_property": ["r²SCAN+U single point with electric field gradients (34 atoms, 108 k-points, spin-polarised): 57 s on 16 vCPUs (AMD EPYC).", "r²SCAN+U single point (34 atoms, 108 k-points, spin-polarised): 50 s on 16 vCPUs (AMD EPYC).", "Together these used 29 vCPU-minutes."]}}